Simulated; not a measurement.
{"formula": "BiNb4Se8", "space_group": "Imm2", "property": "magnetic ground state among collinear orders", "method": {"name": "r²SCAN", "program": "dft", "known_error": "On metals with no moment on V to Ni or in an f shell in our tests, it told rightly whether a magnet has a net moment or is an antiferromagnet in 4 of 7, gave moments to 7 of 18 that have no magnetic order, and made weak magnets' moments several times too large. Its competing phases and elements may have used any of our builds. Put on one zero, their energies agreed within 0.13 meV per atom in nine of ten, but about one magnetic run in fifty ended in another state."}, "notes": ["The moments are spins alone, and a site's is that within a sphere whose radius is about 0.4 of its atom's shortest bond.", "A label such as Nb1 counts that element's sites, in the structure's order.", "The values with spin–orbit coupling rest on a further run, with no atom moved and the spins started along c. All the others leave it out."], "caution": "Some of these results are doubtful; see the notes after them.", "structure": {"cell": {"a": 7.449, "b": 7.876, "c": 10.645}, "sites": [["Bi", "2a", 0, 0, 0], ["Nb", "4c", 0.1909, 0, 0.4281], ["Nb", "4d", 0, 0.2159, 0.6248], ["Se", "4c", 0.2499, 0, 0.6652], ["Se", "4c", 0.2759, 0, 0.1645], ["Se", "4d", 0, 0.2653, 0.3913], ["Se", "4d", 0, 0.3073, 0.8801]], "relaxed_in": "r²SCAN", "starting_structure": "a calculated one from the Alexandria database"}, "values": {"magnetic_order": "ferromagnetic", "kind_of_order_is_decided_in_this_method": true, "net_moment_μB_per_formula_unit": 0.58, "magnetisation_T": 0.022, "site_moments_μB": {"Nb1": 0.06, "Nb2": 0.14}, "spin_polarisation_at_fermi_level_percent": -62, "with_spin_orbit": {"net_spin_moment_μB_per_formula_unit": 0.47}, "without_it_on_the_same_k_points": {"net_spin_moment_μB_per_formula_unit": 0.42}, "list_of_orders": [{"order": "parallel spins (0.4 μB on only half of the Nb)", "energy_meV_per_magnetic_atom": -8.8}, {"order": "parallel spins (0.3 μB on only 3/4 of the Nb)", "energy_meV_per_magnetic_atom": -6.4}, {"order": "spins opposed in none of the Nb–Nb pairs at 3.10 Å and 2/3 at 4.53 Å (0.2 μB on Nb)", "energy_meV_per_magnetic_atom": -0.6}, {"order": "parallel spins (0.2 μB on Nb)", "energy_meV_per_magnetic_atom": 0}]}, "ground_state": {"method": "r²SCAN", "program": "dft", "energy_above_hull_meV_per_atom": 98}, "notes_on_the_results": {"notes": ["By their coarse meshes of k-points, the list's energies can be several meV off.", "The polarisation is averaged over about 0.1 eV, and is negative since it favours the minority spin.", "The crystal's relaxation began in space group F-43m with 13 atoms in the primitive cell, and didn't keep that symmetry.", "DFT often gives a metal weak moments that the real one lacks, so this one's may not be real.", "This is the lowest state found from 15 collinear starts. The list's distances and energies, per magnetic atom, are from rougher runs with fewer k-points, on the structure relaxed from parallel spins. With the two compared states relaxed and with the full k-points, the best other state lies 69 meV per magnetic atom higher. The list leaves out further states, from +7.5 up. The atoms that count as magnetic here are half of the Nb.", "Its states at the Fermi level have no value with spin–orbit coupling, since the ground state and the further runs with it and without it don't all have the same net moment, which may or may not be the coupling's doing."]}}